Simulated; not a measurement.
{"formula": "CoHPO4·H2O", "space_group": "R-3", "property": "Bader charges", "method": {"name": "r²SCAN+U (U = 2.3 eV on Co), with Bader's analysis of the density", "program": "our DFT code", "known_error": "In our tests on over 100 crystals, our DFT code's and VASP's mean charges of an element differed by 0.01 e in the median, and by about 0.3 e at most, in perchlorates, where our DFT code's match a calculation with all the electrons."}, "notes": ["Sites are numbered by element in the order of the structure's list, and are given only where an element's atoms differ by 0.05 e or more.", "A Bader charge is not an oxidation state: in a salt it's usually smaller, and in an alloy it also counts how the atoms share the space.", "Our own script averages the atoms' charges, and gives any maximum of the density on a bond between two like atoms of a non-metal or metalloid to those atoms.", "The remaining notes are on the crystal's structure and ground state.", "In our tests on oxides, the gap in r²SCAN with a U missed measured ones by 0.5 eV on average, and was about as often too wide as too narrow.", "r²SCAN+U can choose the wrong magnetic order, or give one to a crystal that really has none."], "caution": "The crystal's structure or ground state is in some doubt; see the notes after the results.", "values": {"mean_charges_e": {"Co": 1.49, "H": 0.65, "P": 3.87, "O": -1.46}, "charges_of_unlike_sites_e": {"O1": -1.25, "O2": -1.53, "O3": -1.54, "O4": -1.46, "O5": -1.53}, "mean_basin_volumes_Å3": {"Co": 9.4, "H": 1.7, "P": 2.8, "O": 15.0}}, "structure": {"cell": {"a": 15.901, "c": 7.727}, "sites": [["Co", "18f", 0.0127, 0.2714, 0.188], ["H", "18f", 0.041, 0.8676, 0.3424], ["H", "18f", 0.0423, 0.8863, 1.006], ["H", "18f", 0.0374, 0.9038, 0.8131], ["P", "18f", 0.0682, 0.4937, 0.2449], ["O", "18f", 0.0001, 0.8576, 0.9056], ["O", "18f", 0.0043, 0.3861, 0.2911], ["O", "18f", 0.0246, 0.5543, 0.3092], ["O", "18f", 0.0308, 0.1646, 0.6803], ["O", "18f", 0.0837, 0.2416, 0.3856]], "relaxed_in": "r²SCAN+U (U = 2.3 eV on Co)", "starting_structure": "a measured one from the Crystallography Open Database"}, "ground_state": {"method": "r²SCAN+U", "program": "our DFT code", "energy_above_hull_meV_per_atom": 0, "magnetic_order": "ferrimagnetic", "kind_of_order_is_decided_in_this_method": false}, "notes_on_the_results": {"notes": ["The basins leave out 2% of the cell, where the density is under 0.001 electrons per bohr³.", "The remaining notes are on the crystal's structure and ground state.", "The magnetic order is undecided, since the lowest states are too close to rank with confidence.", "The gap depends on the order: in r²SCAN+U and on the same k-points, another state, with opposed spins and no net moment, has a gap that is 0.09 eV wider."]}, "run_times": {"this_property": ["Our DFT code, r²SCAN+U single point with Bader charges (60 atoms, 108 k-points, spin-polarised): 5.4 min on 16 vCPUs (AMD EPYC)."]}}